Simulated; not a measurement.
{"formula": "C2H7K2NO13V2", "space_group": "P-1", "property": "relaxed structure and formation energy", "method": {"name": "r²SCAN+U+rVV10 (U = 1 eV on V)", "program": "dft", "known_error": "On molecular and organic crystals with hydrogen in our tests, none with a Hubbard U, it put 14 formation energies 0.1 eV per atom below their measured enthalpies, and made volumes 5% too small, on average. Its competing phases and elements may have used any of our builds. Put on one zero, their energies agreed within 0.13 meV per atom in nine of ten, but about one magnetic run in fifty ended in another state."}, "notes": ["The hull is built from a list of measured and predicted phases of these elements, in the same method. Most of those were relaxed by a learned potential and then loosely by DFT, which in a few left the potential's cell as it was.", "The energies of the metals with a U, and of O₂, F₂ and Cl₂, each have a shift that is fitted to measured formation enthalpies.", "The formation energy leaves out zero-point energy, which matters with so much hydrogen, and in our tests those of compounds rich in N–H bonds lay 0.06 to 0.19 eV per atom below their measured enthalpies.", "An organic compound can lie far above the hull and still keep, since its bonds change only over high barriers.", "The groups are judged by their atoms' distances, and leave out bonds to metals.", "A label such as K1 counts that element's sites, in the structure's order.", "In our tests on oxides, the gap in r²SCAN with a U missed measured ones by 0.5 eV on average, and was about as often too wide as too narrow."], "structure": {"cell": {"a": 7.538, "b": 7.839, "c": 11.692, "alpha": 71.99, "beta": 72.96, "gamma": 65.67}, "sites": [["K", "2i", 0.2096, 0.4505, 0.0752], ["K", "2i", 0.2805, 0.2205, 0.5131], ["V", "2i", 0.1839, 0.6331, 0.6278], ["V", "2i", 0.3166, 0.8018, 0.8109], ["C", "2i", 0.2842, 0.7644, 0.23], ["C", "2i", 0.4601, 0.5839, 0.2543], ["O", "2i", 0.0246, 0.4853, 0.7117], ["O", "2i", 0.0419, 0.8756, 0.833], ["O", "2i", 0.0872, 0.3158, 0.3316], ["O", "2i", 0.1356, 0.8983, 0.5776], ["O", "2i", 0.1363, 0.6758, 0.8281], ["O", "2i", 0.1747, 0.2395, 0.9476], ["O", "2i", 0.2519, 0.5788, 0.4949], ["O", "2i", 0.2877, 0.059, 0.7495], ["O", "2i", 0.3277, 0.7972, 0.611], ["O", "2i", 0.3528, 0.7525, 0.9486], ["O", "2i", 0.4087, 0.4109, 0.7025], ["O", "2i", 0.4588, 0.443, 0.2241], ["O", "2i", 0.4905, 0.9362, 0.7159], ["N", "2i", 0.2487, 0.8988, 0.3052], ["H", "2i", 0.1124, 0.157, 0.0119], ["H", "2i", 0.1141, 1.0077, 0.2955], ["H", "2i", 0.1532, 0.7258, 0.2496], ["H", "2i", 0.2386, 0.8291, 0.396], ["H", "2i", 0.3109, 0.832, 0.1328], ["H", "2i", 0.225, 0.1823, 0.8761], ["H", "2i", 0.3587, 0.9585, 0.2824]], "relaxed_in": "r²SCAN+U+rVV10 (U = 1 eV on V)", "before_relaxation": {"source": "a measured one from the Crystallography Open Database", "space_group": "P-1", "cell": {"a": 7.677, "b": 7.953, "c": 11.749, "alpha": 71.77, "beta": 73.23, "gamma": 65.66}, "sites": [["K", "2i", 0.2119, 0.439, 0.0803], ["K", "2i", 0.2799, 0.2156, 0.5153], ["V", "2i", 0.19, 0.627, 0.6284], ["V", "2i", 0.3193, 0.7929, 0.8113], ["C", "2i", 0.2795, 0.7643, 0.2342], ["C", "2i", 0.4553, 0.5878, 0.2546], ["O", "2i", 0.0337, 0.4779, 0.7121], ["O", "2i", 0.0467, 0.8692, 0.8333], ["O", "2i", 0.0771, 0.3235, 0.3357], ["O", "2i", 0.1387, 0.8908, 0.5749], ["O", "2i", 0.1408, 0.6688, 0.8285], ["O", "2i", 0.2006, 0.2183, 0.9541], ["O", "2i", 0.2591, 0.572, 0.4977], ["O", "2i", 0.294, 0.0476, 0.7534], ["O", "2i", 0.33, 0.7913, 0.61], ["O", "2i", 0.3526, 0.7418, 0.9489], ["O", "2i", 0.4139, 0.4056, 0.7027], ["O", "2i", 0.4574, 0.4497, 0.2232], ["O", "2i", 0.4942, 0.9237, 0.7208], ["N", "2i", 0.248, 0.9033, 0.3038], ["H", "2i", 0.1069, 0.1629, 0.0138], ["H", "2i", 0.1318, 0.9937, 0.2986], ["H", "2i", 0.1653, 0.7289, 0.2566], ["H", "2i", 0.2534, 0.8454, 0.3816], ["H", "2i", 0.2934, 0.8239, 0.148], ["H", "2i", 0.3079, 0.1357, 0.9431], ["H", "2i", 0.3399, 0.9546, 0.2732]]}}, "values": {"formation_energy_eV_per_atom": -1.177, "energy_above_hull_meV_per_atom": 447, "band_gap_eV": 2.81, "gap_is_direct": true, "least_direct_gap_eV": 2.81, "density_g_per_cm3": 2.45, "volume_Å3_per_atom": 10.88, "magnetic_order": "none", "covalent_groups_of_non_metals_per_formula_unit": {"C2H5NO2": 1, "O2": 4, "H2O": 1}, "dimensions_of_bonding": 3, "is_polar": false, "nearest_neighbours_Å": {"O–H": 0.97, "N–H": 1.03, "C–H": 1.09, "C–O": 1.25, "O–O": 1.44, "V–O": 1.61, "K–O": 2.65}, "neighbours": {"K1": "9 O at 2.65 to 2.98 Å [1 more O at 3.52 Å]", "K2": "9 O at 2.67 to 3.24 Å [2 more O at 3.45 to 3.54 Å]", "V1 and V2": "7 O (1 at 1.61 to 1.62, 5 at 1.85 to 2.04 and 1 at 2.32 to 2.37 Å)", "C1": "2 H at 1.09 Å (108° apart), 1 N at 1.47 Å and 1 C at 1.51 Å (N–C–C 112°)", "C2": "2 O at 1.25 and 1.26 Å (127° apart) and 1 C at 1.51 Å", "O1": "1 O at 1.44 Å, 1 V at 1.87 Å (O–O–V 67°) and 2 K at 2.65 and 3.24 Å", "O2": "1 O at 1.44 Å and 1 V at 1.87 Å (O–O–V 70°)", "O3": "1 O at 1.44 Å, 1 V at 1.85 Å (O–O–V 68°) and 2 K at 2.67 and 2.86 Å", "O4 and O8": "1 O at 1.44 Å, 1 V at 1.86 to 1.88 Å (O–O–V 69 to 70°) and 1 K at 2.67 to 2.96 Å", "O5 and O9": "1 O at 1.44 Å, 2 V (1 at 1.92 to 1.93 and 1 at 2.32 to 2.37 Å) and 2 K at 2.85 to 3.06 Å", "O6": "2 H at 0.97 Å (107° apart) and 2 K at 2.67 and 2.94 Å (K–O–K 84°)", "O7": "1 V at 1.62 Å and 1 K at 2.67 Å", "O10": "1 V at 1.61 Å and 2 K at 2.82 and 2.98 Å", "O11": "1 C at 1.25 Å and 1 V at 2.04 Å (C–O–V 129°)", "O12": "1 C at 1.26 Å, 1 V at 2.03 Å (C–O–V 130°) and 1 K at 2.89 Å", "O13": "1 O at 1.44 Å, 1 V at 1.90 Å (O–O–V 66°) and 2 K at 3.02 and 3.04 Å", "N": "3 H (2 at 1.03 and 1 at 1.04 Å) and 1 C at 1.47 Å", "H1 and H6": "1 O at 0.97 Å, facing 1 O at 1.85 to 1.86 Å (O–H···O 147 to 171°)", "H2 and H4": "1 N at 1.03 Å, facing 1 O at 1.92 to 1.94 Å (N–H···O 135 to 139°)", "H3 and H5": "1 C at 1.09 Å", "H7": "1 N at 1.04 Å, facing 1 O at 1.66 Å (N–H···O 165°)"}, "shortest_distances_of_other_pairs_Å": {"V–V": 3.38, "K–V": 3.59, "K–K": 3.69}, "lowest_mixture_of_other_formulas": [{"formula": "KHCO3", "space_group": "P-1", "share_of_atoms": 0.37, "formation_energy_eV_per_atom": -1.69, "structure_is_from": "the Materials Project"}, {"formula": "VO(OH)2", "space_group": "C2/c", "share_of_atoms": 0.222, "formation_energy_eV_per_atom": -1.782, "structure_is_from": "the Materials Project"}, {"formula": "H2O", "space_group": "R-3", "share_of_atoms": 0.185, "formation_energy_eV_per_atom": -1.085, "structure_is_from": "the Materials Project"}, {"formula": "KV3O8", "space_group": "P2_1/m", "share_of_atoms": 0.148, "formation_energy_eV_per_atom": -2.353, "structure_is_from": "the Materials Project"}, {"formula": "CO2", "space_group": "Pa-3", "share_of_atoms": 0.037, "formation_energy_eV_per_atom": -1.419, "structure_is_from": "the Materials Project"}, {"formula": "N2", "share_of_atoms": 0.037}], "energy_above_that_mixture_meV_per_atom": 447}, "measured": ["The calculation began from the structure of COD 4301194 (Inorganic Chemistry, 2009, doi:10.1021/ic801427b).", "Measured: volume 11.30 Å³/atom (303 K, diffraction)."], "notes_on_the_results": {"notes": ["DFT reaches this structure both by itself and after a learned potential has taken the relaxation's first steps. No distortion of lower symmetry was looked for, except any that an order of spins or orbitals brings, so the crystal may be unstable against one.", "Through its 7 O, each V shares an edge with 1 V. That count leaves out K, C and N.", "The formation energy is relative to bcc K, V's fitted energy, graphite, O₂'s fitted energy, N₂ molecules and H₂ molecules.", "No moments survive from a start with parallel spins.", "Occupations of the d shells' natural orbitals, out of 1 for each spin, with U = 1 eV on V: V1, 0.37, 0.36, 0.33, 0.29, 0.28 in both spins; V2, 0.37, 0.36, 0.33, 0.29, 0.28 in both spins.", "The band gap is direct, at Γ."]}, "run_times": {"relaxation_and_ground_state": ["The learned potential PET-OMat, first guess at the structure, which DFT may not use (54 atoms): 27 s on 4 vCPUs (AMD EPYC).", "r²SCAN+U+rVV10 single point, 3 runs (54 atoms): from 16 s (18 k-points, spin-polarised) to 18 s (80 k-points) on 16 vCPUs, summing to 50 s.", "r²SCAN+U+rVV10 relaxation, 2 runs (54 atoms, 13 steps): 28 s (12 k-points) and 51 s (18 k-points) on 16 vCPUs (Intel Xeon).", "r²SCAN+U+rVV10 single point with band energies, 2 runs (54 atoms, 80 k-points): 25 s (bands at 9 k-points) and 98 s (bands at 88 k-points) on 16 vCPUs.", "Together these used 69 vCPU-minutes."]}}